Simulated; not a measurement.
{"formula": "Mg2Rh5GeP2", "space_group": "P4/mbm", "property": "electric field gradients and quadrupole couplings", "method": {"name": "r²SCAN", "program": "dft", "known_error": "In our tests on 74 crystals, 83 quadrupole couplings of various elements lay typically 10% from the measured ones, and within 25% four times in five, though small ones can be far off."}, "notes": ["The gradients are for atoms at rest. Vzz is the tensor's principal value of largest size. A coupling is the size of eQVzz/h, for the isotope's tabulated quadrupole moment Q (Stone, IAEA, INDC(NDS)-0833, 2021). A site's number counts its element's sites in the structure's order."], "caution": "Some of these results are doubtful; see the notes after them.", "structure": {"cell": {"a": 9.239, "c": 3.372}, "sites": [["Mg", "4g", 0.1713, 0.6713, 0], ["Rh", "2c", 0, 0.5, 0.5], ["Rh", "8j", 0.074, 0.2077, 0.5], ["Ge", "2a", 0, 0, 0], ["P", "4g", 0.3711, 0.8711, 0]], "relaxed_in": "r²SCAN", "starting_structure": "a calculated one from the Alexandria database"}, "values": {"sites": {"Mg": {"Vzz_1e21_V_per_m2": 1.14, "asymmetry": 0.58, "Vzz_axis": "at right angles to c", "isotope": "25Mg", "quadrupole_coupling_size_MHz": 5.48, "highest_NQR_line_MHz": 1.55}, "Rh1": {"Vzz_1e21_V_per_m2": -2.69, "asymmetry": 0.55}, "Rh2": {"Vzz_1e21_V_per_m2": -4.63, "asymmetry": 0.75}, "Ge": {"Vzz_1e21_V_per_m2": -1.73, "asymmetry": 0.0, "isotope": "73Ge", "quadrupole_coupling_size_MHz": 8.2, "highest_NQR_line_MHz": 1.37}, "P": {"Vzz_1e21_V_per_m2": -3.61, "asymmetry": 0.24}}}, "ground_state": {"method": "r²SCAN", "program": "dft", "energy_above_hull_meV_per_atom": 54, "magnetic_order": "none"}, "notes_on_the_results": {"notes": ["At Rh1, Rh2, Ge and P, a coarser mesh of k-points may change the gradient by up to a quarter, or by 0.04 × 10²¹ V/m² where it is small."]}, "run_times": {"this_property": ["r²SCAN single point with electric field gradients, 2 runs (20 atoms): 19 s (324 k-points) and 31 s (640 k-points) on 16 vCPUs (Intel Xeon)."]}}